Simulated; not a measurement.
{"formula": "PdPtAgSn", "space_group": "F-43m", "property": "orbital make-up of the electronic states", "method": {"name": "r²SCAN, with Löwdin's projections of the states", "program": "our DFT code", "known_error": "In our tests on 61 crystals, our DFT code and VASP agreed within 0.05 eV on a centre and 1 point on a share nine times in ten, but another choice of orbitals often changes a share by 10 to 60% of itself, and typically moves a centre by 0.1 eV, or by 0.3 for an early metal's d and 0.7 for a metal's p."}, "notes": ["Our DFT code projects the states on free atoms' orbitals, made orthogonal by Löwdin's method, and our own script averages over energy, so counts and shares are approximate.", "A shell's centre is the mean energy of the middle 80% of its filled states, over all its element's atoms, and its marks are the means around their 10% and 90% points. Its count includes its share of the bonds, so a formally empty shell has one too.", "Energies are from the Fermi level, and states are counted down to −12 eV, or −17 for Sn 5s and Sn 5p. A shell may have gaps between its marks, so its centre is a mean and needn't be a level. Weight in a distant band can pull a mark far out, and the centre too.", "Densities of states are of both spins, and are converged to about 5%, except beside narrow peaks and in dips. Those at the Fermi level are averaged over about 0.1 eV, so beside a steep edge they take in its tail.", "The rest of the states lies in shells that aren't named, such as most elements' outer s, or in no orbital, as between the atoms. Most metals' empty p shells aren't projected on, so their neighbours' counts and shares take in part of that weight.", "These states are calculated without spin–orbit coupling, which would split Pt 5d and Sn 5p."], "structure": {"cell": {"a": 6.456}, "sites": [["Pd", "4a", 0, 0, 0], ["Pt", "4b", 0.5, 0.5, 0.5], ["Ag", "4c", 0.25, 0.25, 0.25], ["Sn", "4d", 0.75, 0.75, 0.75]], "relaxed_in": "r²SCAN", "starting_structure": "a calculated one from the Alexandria database"}, "values": {"filled_shells": {"Pd 4d": {"electrons_per_atom": 9.4, "centre_eV": -3.0, "lower_mark_eV": -5.3, "upper_mark_eV": -1.6}, "Pt 5d": {"electrons_per_atom": 9.2, "centre_eV": -3.27, "lower_mark_eV": -5.6, "upper_mark_eV": -1.6}, "Ag 4d": {"electrons_per_atom": 9.8, "centre_eV": -4.89, "lower_mark_eV": -6.0, "upper_mark_eV": -2.7}, "Sn 5s": {"electrons_per_atom": 1.4, "centre_eV": -8.42, "lower_mark_eV": -9.9, "upper_mark_eV": -2.8}, "Sn 5p": {"electrons_per_atom": 2.8, "centre_eV": -4.23, "lower_mark_eV": -6.6, "upper_mark_eV": -0.7}}, "states_at_the_fermi_level_per_eV_per_atom": 0.37, "mean_states_per_eV_per_atom_in_ranges_from_the_fermi_level": {"−1.5 to 0 eV": 0.38, "−0.3 to 0 eV": 0.39, "0 to 0.3 eV": 0.35, "0 to 1.5 eV": 0.32}, "shares_at_the_fermi_level_percent": {"Sn 5p": 30, "Pt 5d": 22, "Pd 4d": 19, "Sn 5s": 6, "Ag 4d": 5, "the rest": 19}, "states_at_the_fermi_level_per_eV_per_atom_of_its_element": {"Pd 4d": 0.27, "Pt 5d": 0.33, "Ag 4d": 0.069, "Sn 5s": 0.086, "Sn 5p": 0.44}}, "ground_state": {"method": "r²SCAN", "program": "our DFT code", "energy_above_hull_meV_per_atom": 62, "magnetic_order": "none"}, "notes_on_the_results": {"notes": ["Within 1.5 eV of the Fermi level the density of states, per eV and atom and averaged over about 0.1 eV, is highest (0.63) at the lower end of that range. Within 1.5 eV of the Fermi level it is lowest (0.20) at −1.20 eV."]}, "run_times": {"this_property": ["Our DFT code, r²SCAN single point with density of states (4 atoms, 10×10×10 k-mesh, 18×18×18 k-mesh for the density of states): 24 s on 4 vCPUs (AMD EPYC)."]}}